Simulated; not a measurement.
{"film": "amorphous In–Ga–Zn oxide (In:Ga:Zn = 1:4:1)", "defect": "two H in an oxygen vacancy", "method": "Plane-wave PAW DFT in VASP 6.6.1, with the potentials In_d, Ga_d_GW, Zn, O and H, at 450 eV, in a periodic amorphous cell of about 72 metal atoms, made self-consistent at the one k-point (¼, ¼, ¼). Each run begins with a rough one in PBEsol, which in a charged cell gives a BRMIX warning, as it starts from neutral atoms. Every run is a single point at a structure that r²SCAN relaxed in our DFT code, in a cell that a learned potential had quenched. A defect's structure is a minimum from a search about one site. It needn't be the lowest there, nor its charge the stable one. The cell has one defect for about 100 O, and a uniform background cancels any charge. Its O are matched to the perfect film's by the least movement, which also names any vacant site, and a distance from the defect is from the nearest of that site and its H. r²SCAN and LAK are meta-GGAs, and HSE06 is a screened hybrid. A shift is a core electron's binding energy, as XPS sees it, less its element's mean in the perfect cell. An initial-state shift has no hole, and is that of the depth of r²SCAN's 1s level, for the metals too. A shift with the hole comes from the cost in total energy of taking an electron from one atom's O 1s, In 3d, Ga 2p or Zn 2p shell and out of the cell, while the valence electrons relax, without spin, and the atoms and the other core electrons are held. That cost less the 1s level's depth is set against its mean over eight O, or two atoms of that metal, drawn at random from the perfect cell, and the difference is added to the initial-state shift. A defect's cell is aligned with the perfect one on the levels of the half of the atoms that lie furthest from the defect. The atoms described are any hydroxyl's O, the nearest metal to any H on metal and, where electrons are trapped, the nearby metal or pair of metals whose spheres gain most s electrons in r²SCAN. Beside an H, those must also match the metals that hold the electrons in our DFT code. If that leaves no O or no metal, the most changed one is added, which is that within 4 Å whose 1s level the defect moves most, up or down. In, Ga and Zn count as bonded to O within 2.65, 2.35 and 2.5 Å, and to H within 2.45, 2.2 and 2.25, and H to O within 1.3.", "film's_making": "The film is modelled by 8 cubic, periodic and stoichiometric cells of 174 atoms, with no surface and no hydrogen of their own. A learned potential cooled each from a melt, at 10 K/ps from 1,900 to 700 K, at no pressure. r²SCAN relaxed the cells to zero pressure, though a cube keeps a shear stress of about 1 GPa, and aged them: it put a vacancy (neutral, and +2) or a proton at each O, or a hydride beside each metal atom, relaxed, undid that and relaxed again, and kept any form that was over 0.04 eV lower with no O–O or metal–metal bond. A wider search can still find lower ones. A sputtered or ALD film isn't made so, and its structure may differ.", "known_errors": "An initial-state shift can have the wrong sign beside a defect: in our first 450 or so defects, r²SCAN's hole added 0.4 to 1.0 eV at a hydroxyl, and took 0.3 to 1.0 eV from a metal with trapped electrons, 0.2 ± 0.1 from a hydride's metal and 0.1 ± 0.2 from an O beside a vacancy. Beside a charged defect that was alone, with no free carriers, the shifts would be roughly 0.2 eV higher for each positive charge and lower for each negative one, which can be 100% of them, and that isn't added. The few drawn atoms leave the zero of the shifts with a hole unsure by about 0.04 eV, or 8% of a shift of 0.5 eV. In five defects' cells, a cutoff of 600 eV or four k-points moved r²SCAN's shifts by at most 0.01 eV, or 2% of their mean size. Between gases, such shifts were within about 5% of those of PySCF with all electrons, though each metal had only two or three gases. No larger cell was tried, and no second code has repeated a film.", "lab_check": "Against hydroxyls' measured O 1s shifts in eight crystalline hydroxides and oxyhydroxides, r²SCAN's were 14% (0.16 eV) off on average, mostly too small, which passes our bar of 25%. LAK's and HSE06's were 12% off. In amorphous InGaZnO₄, ZnGa₂O₄ and ZnAl₂O₄, seven separations of O 1s from a metal's line, less the same in that metal's own oxide, were 92% (0.23 eV) off in r²SCAN, which misses that bar, though the sources themselves scatter by 0.1 to 0.3 eV. The shifts of metal–metal bonds in GaSe and InSe had the right sign and were 33% too small, but are too few for a test. No shift at a vacancy or a hydride was checked.", "series": "XPS shifts: pairs of H in oxygen vacancies in amorphous In–Ga–Zn oxide (In:Ga:Zn = 1:4:1)", "cell": {"name": "cell 7, site 161", "atoms_with_no_defect": "In12 Ga48 Zn12 O102", "side_Å": 12.89, "film's_density_g/cm³": 5.53}, "charge": "+2", "hydrogen_is": "one H on metal and a hydroxyl", "metals_about_the_vacant_site_in_the_perfect_film": "InGaZn2", "atoms_within_4_Å_of_the_defect_or_described_below,_by_their_numbers_in_this_cell,_xyz_in_Å": "the vacant site: -0.03 -0.52 0.39; H 173: 0.00 0.00 0.00; H 174: 0.89 0.01 2.92; O 124: 0.38 0.84 2.90; Zn 62: 0.57 1.20 1.02; Zn 71: -1.59 0.55 -0.33; O 152: 0.93 -1.98 1.43; Ga 35: -0.87 -1.93 1.87; O 118: 0.99 -0.75 5.16; In 10: 1.40 -2.14 -0.60; O 102: -2.28 -0.59 1.19; O 93: 3.17 -0.83 2.62; Ga 55: 2.70 -0.33 4.54; Ga 57: -0.95 0.37 4.62; Zn 66: 1.22 2.32 4.07; O 136: -1.42 -1.06 3.52; O 149: 2.99 1.41 3.82; O 94: -1.61 -0.25 -2.13; O 141: -0.36 2.71 0.28; O 110: 1.29 1.48 -1.97; O 119: -1.69 -2.82 0.36; Ga 49: 3.53 0.98 2.07; O 101: 2.43 1.64 0.75; Ga 20: 2.82 1.03 -0.99; O 143: -0.12 1.83 5.33; O 85: 3.06 -0.74 -0.62; In 3: 0.08 0.13 -3.27; Ga 53: 0.42 3.00 -1.38; O 139: 1.34 -1.50 -2.65; Ga 50: 2.82 -2.60 2.01; O 90: -2.91 1.80 -0.91; Ga 23: -3.29 -1.93 0.27; O 162: 0.09 -3.53 -1.55; O 113: -2.31 1.54 3.59; Zn 61: -1.42 -2.71 4.52; Ga 33: -3.14 0.20 2.65", "about_this_form": ["This form is a minimum in r²SCAN, but not in HSE06. Relaxing it in HSE06 in our DFT code led to another structure, with a move of 0.7 Å. All values here, HSE06's included, are at r²SCAN's structure."], "atoms": [{"line": "O 1s of atom 124", "is": "a hydroxyl's O", "neighbours_(and_how_many_O_each_metal_has)": "Zn at 1.92 Å (3 O), Zn at 2.06 Å (4 O), Ga at 2.22 Å (6 O); H at 0.968 Å", "from_the_defect_Å": 0.97, "in_the_perfect_film": "Zn at 1.88 Å (4 O), Ga at 1.89 Å (5 O), Zn at 1.99 Å (4 O), Ga at 2.15 Å (5 O)", "moved_from_there_Å": 0.44, "initial-state_shift_in_r²SCAN_eV": 0.9, "of_which_the_change_from_the_perfect_film_eV": 1.14, "shift_with_the_hole_eV": {"r²SCAN": 1.54, "LAK": 1.65, "HSE06": 1.53}}, {"line": "Zn 2p of atom 62", "is": "the nearest metal to an H on metal", "neighbours": "O at 1.92, 1.92 and 1.93 Å; H at 1.67 Å; nearest metal Zn at 2.62 Å", "from_the_defect_Å": 1.67, "in_the_perfect_film": "O at 1.88, 1.96, 1.96 and 1.97 Å; nearest metal Zn at 2.86 Å", "moved_from_there_Å": 0.29, "initial-state_shift_in_r²SCAN_eV": 0.81, "of_which_the_change_from_the_perfect_film_eV": 0.82, "shift_with_the_hole_eV": {"r²SCAN": 0.46, "LAK": 0.42, "HSE06": 0.46}}], "other_atoms_within_4_Å": {"columns": "the atom (and its neighbours), its distance from the defect in Å, its initial-state shift in r²SCAN, and the change in that from the perfect film, in eV", "rows": ["Zn 71 (3 O and 1 H, was 5 O) 1.71 0.86 0.58", "O 152 (InGa2, was InGa3) 2.04 0.18 0.26", "Ga 35 (5 O, was 6 O) 2.21 0.45 0.11", "O 118 (Ga3) 2.37 0.33 -0.01", "In 10 (5 O, was 6 O) 2.38 0.28 0.14", "O 102 (Ga3Zn) 2.39 0.85 0.45", "O 93 (Ga3) 2.45 0.46 0.12", "Ga 55 (5 O) 2.45 0.38 0.01", "Ga 57 (6 O, was 5 O) 2.53 0.43 0.39", "Zn 66 (4 O) 2.60 0.20 -0.03", "O 136 (Ga3Zn) 2.61 0.29 -0.04", "O 149 (Ga2Zn2) 2.68 0.34 0.27", "O 94 (In2GaZn, was InGaZn) 2.68 0.07 0.04", "O 141 (Ga2Zn, was Ga2Zn2) 2.75 0.23 -0.19", "O 110 (InGa2) 2.78 0.58 0.00", "O 119 (Ga3) 2.84 0.18 0.01", "Ga 49 (4 O) 2.93 0.33 0.01", "O 101 (Ga2Zn) 3.03 0.21 0.12", "Ga 20 (4 O) 3.16 -0.05 -0.03", "O 143 (InGaZn) 3.19 -0.27 0.16", "O 85 (InGaZn) 3.21 -0.32 0.02", "In 3 (6 O) 3.27 0.38 0.08", "Ga 53 (4 O) 3.33 -0.02 -0.09", "O 139 (In2Ga2) 3.33 0.58 0.18", "Ga 50 (5 O) 3.38 0.22 0.10", "O 90 (InGaZn) 3.53 -0.37 0.01", "Ga 23 (4 O) 3.55 0.10 0.14", "O 162 (InGa2) 3.58 -0.16 -0.28", "O 113 (Ga3) 3.61 0.03 0.03", "Zn 61 (4 O) 3.91 0.37 0.09", "Ga 33 (5 O) 3.91 0.06 0.19"]}, "initial-state_shifts_in_r²SCAN_of_the_cell's_100_O_other_than_a_hydroxyl's": {"mean_change_from_the_perfect_film_of_the_17_within_4_Å_eV": 0.07, "greatest_eV": {"here": 1.1, "at_the_same_sites_in_the_perfect_film": 1.22}, "number_over_+0.8_eV": {"here": 3, "at_the_same_sites_in_the_perfect_film": 3}}, "rough_addition_to_the_shifts_beside_the_defect_if_it_were_alone,_with_no_background_or_free_carriers,_as_a_point_charge_in_the_film's_calculated_static_permittivity_eV": 0.44, "mean_seconds_for_one_hole_on_16_vCPUs,_with_the_last_two_starting_from_r²SCAN's_orbitals": {"the start in PBEsol": 316, "r²SCAN": 516, "LAK": 478, "HSE06": 3132}, "run_times": ["r²SCAN ground state, with core levels and field gradients, in VASP, 2 runs (174 to 175 atoms): 775 to 881 s each on 16 vCPUs (AMD EPYC).", "single points with a core hole in r²SCAN, then LAK, then HSE06, in VASP, 2 runs (175 atoms): 4,126 to 4,758 s each on 16 vCPUs (AMD EPYC).", "LAK ground state, with core levels and field gradients, in VASP (175 atoms): 743 s on 16 vCPUs (Intel Xeon).", "HSE06 ground state, with core levels and field gradients, in VASP (175 atoms): 2,941 s on 16 vCPUs (AMD EPYC)."]}